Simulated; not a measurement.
{"material": "amorphous Fe₅₃Co₃₄Zr₁₃", "nominal_atomic_percent": {"Co": 34.0, "Fe": 53.0, "Zr": 13.0}, "how_its_cells_were_made": "The learned potential PET-OMat-S 1.0 cooled 4 melts of about 100 atoms (starting temperature 1500 to 1800 K) at 12 to 14 K/ps, with its pressure corrected to DFT's, to 45% of their starting temperature, and then to 300 K in a few ps. VASP, in r²SCAN at one k-point, with collinear spin from a ferromagnetic start, then relaxed each glass's atoms and volume at 0 K. So fast a quench leaves more disorder than a real glass has, and the composition may really crystallise or unmix.", "cell": "Number 1 of 3. One cell's values scatter about the glass's.", "atoms_in_the_cell": {"Co": 34, "Fe": 53, "Zr": 13}, "structure": {"method": "A learned potential's quench, relaxed in r²SCAN by VASP.", "cubic_cell_side_angstrom": 10.913, "positions_angstrom": {"Co": [[8.61, 6.07, 3.81], [6.43, 5.58, 10.43], [0.33, 0.55, 3.08], [10.78, 0.19, 7.25], [4.58, 2.64, 2.95], [4.05, 1.01, 9.78], [4.61, 6.66, 9.22], [4.49, 0.15, 3.5], [1.9, 8.82, 10.75], [2.22, 5.82, 4.89], [8.12, 9.86, 0.64], [9.28, 2.38, 2.95], [9.48, 7.31, 1.7], [6.03, 8.46, 9.78], [2.78, 7.51, 3.32], [7.19, 8.07, 4.72], [2.25, 6.94, 1.15], [5.72, 9.81, 1.69], [4.84, 6.47, 4.93], [6.41, 0.42, 6.65], [7.7, 1.56, 4.82], [5.52, 4.69, 1.53], [8.08, 1.52, 10.36], [5.13, 10.42, 8.37], [7.38, 3.77, 9.16], [8.16, 7.57, 10.67], [2.77, 2.81, 10.21], [1.87, 4.26, 6.57], [9.68, 3.38, 9.29], [8.08, 3.55, 0.75], [10.6, 3.27, 6.64], [8.64, 4.85, 7.55], [6.26, 6.49, 3.24], [0.11, 6.92, 10.88]], "Fe": [[9.76, 4.64, 2.17], [9.15, 5.4, 10.36], [3.21, 9.52, 1.9], [3.91, 5.33, 2.98], [6.66, 3.24, 6.48], [10.42, 8.72, 6.77], [4.24, 0.82, 1.17], [6.99, 5.66, 5.95], [8.53, 10.16, 5.88], [7.36, 6.66, 8.59], [9.69, 0.67, 1.26], [2.56, 1.19, 2.86], [4.84, 8.68, 3.81], [4.51, 4.22, 5.53], [2.93, 3.24, 1.49], [9.54, 8.2, 4.34], [7.64, 5.89, 1.5], [2.46, 9.91, 4.17], [6.5, 10.36, 4.46], [3.64, 5.23, 0.14], [8.82, 3.73, 5.21], [2.88, 4.61, 8.73], [1.75, 9.68, 6.56], [2.68, 3.54, 4.05], [0.69, 9.33, 8.83], [1.54, 5.0, 2.24], [0.15, 6.5, 3.29], [8.39, 7.63, 6.65], [4.14, 10.49, 6.09], [2.16, 6.78, 9.58], [2.59, 0.06, 8.29], [10.51, 2.76, 0.36], [0.27, 5.12, 8.46], [6.39, 1.59, 8.67], [3.31, 8.09, 5.71], [10.04, 1.51, 5.04], [3.38, 8.61, 8.23], [10.22, 9.23, 10.74], [7.53, 8.46, 2.47], [0.27, 4.02, 4.4], [10.9, 10.18, 4.91], [1.02, 8.0, 4.92], [1.47, 7.18, 7.29], [5.6, 4.84, 8.01], [8.89, 10.57, 3.44], [0.71, 2.73, 2.49], [4.02, 9.69, 10.48], [1.09, 4.65, 10.73], [3.65, 6.12, 7.08], [10.16, 0.55, 9.7], [6.2, 0.02, 10.56], [5.31, 1.75, 4.98], [9.94, 7.24, 8.71]], "Zr": [[1.85, 1.45, 5.49], [6.9, 1.21, 2.12], [10.35, 6.01, 5.96], [4.12, 2.36, 7.52], [5.43, 2.98, 10.71], [1.05, 2.35, 8.53], [6.8, 3.99, 3.61], [8.25, 9.69, 8.71], [1.55, 0.5, 0.3], [5.79, 8.29, 6.86], [4.98, 7.42, 1.1], [0.45, 9.04, 2.27], [8.69, 1.77, 7.47]]}}, "density": {"method": "The volume that VASP's r²SCAN gave after the learned potential's quench.", "known_error": "Against 31 measured amorphous metals it was 3% high on average, and its root-mean-square error in a change was 9%.", "g_per_cm3": 7.86}}